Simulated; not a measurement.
{"formula": "La3GaSn2", "space_group": "Pnma", "property": "magnetic ground state among collinear orders", "method": {"name": "r²SCAN", "program": "dft", "known_error": "On metals with no moment on V to Ni or in an f shell in our tests, it told rightly whether a magnet has a net moment or is an antiferromagnet in 4 of 7, gave moments to 7 of 18 that have no magnetic order, and made weak magnets' moments several times too large. Its competing phases and elements may have used any of our builds. Put on one zero, their energies agreed within 0.13 meV per atom in nine of ten, but about one magnetic run in fifty ended in another state."}, "notes": ["The moments are spins alone, and a site's is that within a sphere whose radius is about 0.4 of its atom's shortest bond.", "A label such as La1 counts that element's sites, in the structure's order.", "The values with spin–orbit coupling rest on a further run, with no atom moved and the spins started along c. All the others leave it out."], "caution": "Some of these results are doubtful; see the notes after them.", "structure": {"cell": {"a": 12.922, "b": 4.563, "c": 12.655}, "sites": [["La", "4c", 0.0538, 0.25, 0.1191], ["La", "4c", 0.2089, 0.25, 0.7976], ["La", "4c", 0.3808, 0.25, 0.0581], ["Ga", "4c", 0.1372, 0.25, 0.3594], ["Sn", "4c", 0.3052, 0.25, 0.5001], ["Sn", "4c", 0.4804, 0.25, 0.8134]], "relaxed_in": "r²SCAN", "starting_structure": "a calculated one from the Alexandria database"}, "values": {"magnetic_order": "antiferromagnetic", "kind_of_order_is_decided_in_this_method": true, "net_moment_μB_per_formula_unit": 0.0, "site_moments_μB": {"La1": [0.16, -0.16], "La2": [0.1, -0.1], "La3": [0.04, -0.04]}, "with_spin_orbit": {"sizes_of_spin_moments_μB": {"La": {"from": 0.03, "to": 0.16}}}, "without_it_on_the_same_k_points": {"sizes_of_spin_moments_μB": {"La": {"from": 0.03, "to": 0.16}}}, "list_of_orders": [{"order": "the ground state's order (spins opposed in all of the La1–La1 pairs at 7.26 Å)", "energy_meV_per_magnetic_atom": -5.7}, {"order": "spins opposed in half of the La1–La1 pairs at 7.26 Å", "energy_meV_per_magnetic_atom": -4.7}, {"order": "parallel spins", "energy_meV_per_magnetic_atom": 0}, {"order": "no moments", "energy_meV_per_magnetic_atom": 19.2}]}, "ground_state": {"method": "r²SCAN", "program": "dft", "energy_above_hull_meV_per_atom": 75}, "notes_on_the_results": {"notes": ["By their coarse meshes of k-points, the list's energies can be several meV off.", "Spins are parallel out to 4.22 Å, and opposed in all of the La1–La2 pairs at 4.44 Å and in none at 4.54 Å. DFT often gives a metal weak moments that the real one lacks, so this one's may not be real.", "This is the lowest state found from 11 collinear starts. The list's distances and energies, per magnetic atom, are from rougher runs with fewer k-points, on the structure relaxed from parallel spins. With the full k-points, and relaxed only where that promised a gain, this state lies 6.4 meV per magnetic atom below parallel spins. Relaxing this order promised next to no gain, so its structure is the one to which the parallel start relaxed. The atoms that count as magnetic here are 2/3 of the La."]}}